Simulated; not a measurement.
{"formula": "Sr2MnRhO6", "space_group": "I4/m", "property": "relaxed structure and formation energy", "method": {"name": "r²SCAN+U (U = 1.7 eV on Mn)", "program": "dft", "known_error": "On oxides and halides with a U in our tests, it missed measured formation enthalpies by 0.03 eV per atom and volumes by 1% on average. Its competing phases and elements may have used any of our builds. Put on one zero, their energies agreed within 0.13 meV per atom in nine of ten, but about one magnetic run in fifty ended in another state."}, "notes": ["A learned potential took the relaxation's first steps, and DFT finished it. No distortion of lower symmetry was looked for, except any that an order of spins or orbitals brings, so the crystal may be unstable against one.", "The hull is built from a list of measured and predicted phases of these elements, in the same method. Most of those were relaxed by a learned potential and then loosely by DFT, which in a few left the potential's cell as it was.", "The energies of the metals with a U, and of O₂, F₂ and Cl₂, each have a shift that is fitted to measured formation enthalpies.", "The states at the Fermi level are averaged over about 0.1 eV.", "A label such as O1 counts that element's sites, in the structure's order.", "The formation energy is relative to fcc Sr (ferromagnetic in r²SCAN, unlike the real metal; the moments lower that metal by about 8 meV per Sr atom), Mn's fitted energy, fcc Rh and O₂'s fitted energy.", "Our list of phases has no other structure of this formula, so none was compared.", "The calculation leaves out spin–orbit coupling, which is strong on Rh, and can change or remove the moments, and with them the order and any gap.", "r²SCAN+U can choose the wrong magnetic order, or give one to a crystal that really has none."], "caution": "Some of these results are doubtful; see the notes after them.", "structure": {"cell": {"a": 5.432, "c": 7.859}, "sites": [["Sr", "4d", 0, 0.5, 0.25], ["Mn", "2a", 0, 0, 0], ["Rh", "2b", 0, 0, 0.5], ["O", "4e", 0, 0, 0.2455], ["O", "8h", 0.2057, 0.283, 0]], "relaxed_in": "r²SCAN+U (U = 1.7 eV on Mn)", "before_relaxation": {"source": "a calculated one from the Alexandria database", "space_group": "I4/m", "cell": {"a": 5.489, "c": 8.173}, "sites": [["Sr", "4d", 0, 0.5, 0.25], ["Mn", "2a", 0, 0, 0], ["Rh", "2b", 0, 0, 0.5], ["O", "4e", 0, 0, 0.2526], ["O", "8h", 0.1977, 0.2954, 0]]}}, "values": {"formation_energy_eV_per_atom": -2.198, "energy_above_hull_meV_per_atom": 48, "band_gap_eV": 0.0, "states_at_fermi_level_per_eV_per_atom": 0.38, "unenhanced_sommerfeld_coefficient_mJ_per_K2_per_mol_of_atoms": 0.9, "density_g_per_cm3": 6.15, "volume_Å3_per_atom": 11.59, "magnetic_order": "ferromagnetic", "kind_of_order_is_decided_in_this_method": true, "net_moment_μB_per_formula_unit": 4.24, "dimensions_of_bonding": 3, "is_polar": false, "nearest_neighbours_Å": {"Mn–O": 1.9, "Rh–O": 1.99, "Sr–O": 2.55}, "neighbours": {"Sr": "12 O (4 at 2.55, 4 at 2.72 and 4 at 2.96 Å) [SrO₁₂ cuboctahedron]", "Mn": "6 O (4 at 1.90 and 2 at 1.93 Å) [MnO₆ octahedron]", "Rh": "6 O (4 at 1.99 and 2 at 2.00 Å) [RhO₆ octahedron]", "O1": "1 Mn at 1.93 Å, 1 Rh at 2.00 Å (Mn–O–Rh 180°) and 4 Sr at 2.72 Å", "O2": "1 Mn at 1.90 Å, 1 Rh at 1.99 Å (Mn–O–Rh 162°) and 4 Sr (2 at 2.55 and 2 at 2.96 Å)"}, "shortest_distances_of_other_pairs_Å": {"Sr–Mn": 3.35, "Sr–Rh": 3.35, "Sr–Sr": 3.84, "Mn–Rh": 3.84}, "lowest_mixture_of_other_formulas": [{"formula": "SrMnO3", "space_group": "C222_1", "share_of_atoms": 0.5, "formation_energy_eV_per_atom": -2.551, "structure_is_from": "the Materials Project"}, {"formula": "SrRhO3", "space_group": "Cmcm", "share_of_atoms": 0.5, "formation_energy_eV_per_atom": -1.942, "structure_is_by_analogy": true}], "energy_above_that_mixture_meV_per_atom": 48}, "notes_on_the_results": {"notes": ["Through its 12 O, Sr shares faces with 6 Sr, 4 Mn and 4 Rh, and corners with 12 Sr. Through its 6 O, Mn shares faces with 8 Sr, and corners with 6 Rh. Through its 6 O, Rh shares faces with 8 Sr, and corners with 6 Mn.", "Occupations of the d shells' natural orbitals, out of 1 for each spin, with U = 1.7 eV on Mn: Mn, majority 1.00 × 2, 0.99, 0.51, 0.47 and minority 0.29, 0.27, 0.17 × 2, 0.16.", "The electrons with a U may settle in several states, and this is the lowest that a search found in this cell.", "The crystal comes out as a metal with its U, which suits insulators: a U favours moments, and an order of charges or orbitals that would open a gap can be missed."]}, "run_times": {"relaxation_and_ground_state": ["The learned potential PET-OMat, first guess at the structure, which DFT may not use (10 atoms): 9 s on 4 vCPUs (AMD EPYC).", "r²SCAN+U single point, 24 runs (spin-polarised): from 8 s (10 atoms, 75 k-points) to 20 s (20 atoms, 100 k-points, light settings) on 4 vCPUs (AMD EPYC), summing to 5.6 min.", "r²SCAN+U single point, 9 runs (spin-polarised): from 12 s (20 atoms, 108 k-points, light settings) to 89 s (40 atoms, 256 k-points) on 16 vCPUs (AMD EPYC), summing to 3.7 min.", "r²SCAN+U search for the lowest filling of the orbitals, 2 runs (10 atoms, 3×3×3 k-mesh, spin-polarised, light settings): 8 to 13 s each on 4 vCPUs (AMD EPYC).", "r²SCAN+U relaxation, 4 runs (spin-polarised): from 14 s (10 atoms, 7×7×7 k-mesh, 5 steps) to 2.3 min (40 atoms, 256 k-points, 5 steps) on 16 vCPUs (AMD EPYC), summing to 4.4 min.", "r²SCAN+U single point (10 atoms, 6×6×6 k-mesh, light settings): 12 s on 4 vCPUs (AMD EPYC).", "r²SCAN+U single point with band energies (10 atoms, 1,024 k-points, bands at 242 k-points, spin-polarised): 26 s on 16 vCPUs (AMD EPYC).", "Together these used 2.7 vCPU-hours."]}}